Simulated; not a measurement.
{"film": "amorphous Sn–Zn oxide (Sn:Zn = 1:2)", "atoms_in_a_cell": {"Sn": 22, "Zn": 44, "O": 88}, "method": "Plane-wave PAW calculations in our DFT code, on periodic amorphous cells of 52 to 72 metal atoms, which a learned potential quenched and r²SCAN relaxed. The other methods are single points there, and the nuclei are at rest. DD-PBE0 has 1/ε∞ of exact exchange, and HISS is a double range-separated hybrid. DD-RSH-CAM has Thomas and Fermi's range here, counting any filled outer d shells, which isn't fitted to ε(q) as the published method's is. In the gaps that share is 0.269 and that range 1.29 Å⁻¹, while for ε∞ DD-PBE0's share is 1.11 over r²SCAN's ε∞ of the cell. The structures are from the one k-point (¼, ¼, ¼), and the levels and masses from a 2×2×2 mesh that includes Γ. Permittivities are by perturbation theory, with the field on a shifted 2×2×2 mesh in r²SCAN, and at that one k-point in DD-PBE0, which lowered a hybrid's ε∞ by 1% in a cell of InGaZnO₄. The middle of the smooth cutoff is at 540 eV, or 510 in the hybrids and 570 in TASK, and the ageing's trials were at 330.", "film's_making": "The film is modelled by 6 cubic and periodic cells of 154 atoms, with no surface and no hydrogen of their own. They're fully oxidised (Sn at +4, Zn at +2), so no cation dopes them, and they have no carriers. A learned potential cooled each from a melt, at 30 K/ps from 1,900 to 700 K, at no pressure. Its cations began mixed at random, and cells so small can't show whether they would separate. 1 more of this film's cells was dropped for beginning to crystallise. r²SCAN relaxed the cells to zero pressure, though a cube keeps a shear stress, mostly of 1 to 2 GPa, and aged them: it put a vacancy (neutral, and +2) or a proton at each O, or a hydride beside each metal atom, relaxed, undid that and relaxed again, and kept forms that were over 0.04 eV lower with no O–O or metal–metal bond. A wider search can still find lower ones. A sputtered or ALD film isn't made so, and its structure may differ.", "definitions": "The gap is from the highest filled level to the lowest empty one. The former is a localised tail state, so it isn't a Tauc gap. An edge's zero is the electrostatic potential within 0.5 Å of the O nuclei, less the free atom's, as a mean. It depends on the PAW datasets, so only changes between films in one method mean anything. Those aren't band offsets, since the zero moves with O's neighbours, as a core level does. The mass is the mean of three at the conduction band's minimum, with no carriers. The ions' part is harmonic and at fixed strain, and one soft mode can raise it greatly, so a film's is its cells' median. A metal atom is bonded to each O within 2.6 Å for Sn and 2.5 Å for Zn. The number of atoms that a state is spread over is the inverse of the sum of their shares' squares. Bragg strength is the mean of the three largest |⟨exp(ik·r)⟩|², and crystal-like atoms are counted by Steinhardt's q₆, each for the more ordered of the cations and the anions. A cell that passed 0.35 or 25% was dropped.", "known_errors": "The following tests are of the same methods in amorphous In–Ga–Zn oxides, and not in this film. In one cell of InGaZnO₄, Γ alone gave gaps within 0.05 eV (1.1%) of this mesh's in r²SCAN, TASK, HSE06, PBE0, DD-RSH-CAM and G₀W₀, and finer meshes raised r²SCAN's ε∞ by 0.4%. G₀W₀'s gap there, at Γ, was 21% wider from HSE06 than from r²SCAN. Before any ageing, eight cells of InGaZnO₄ that were three times as large had mean gaps at Γ 11 ± 4% narrower in r²SCAN and 7 ± 2% in HSE06 than eight of 168 atoms (with standard errors). So the gap isn't converged in size, probably since a larger cell holds a deeper tail state. In r²SCAN those cells were 1.3 ± 0.8% denser, and their mean bonds 0.1 to 0.2% longer. For ten cells drawn at random across the films, r²SCAN in VASP (at 600 eV, with its own PAW datasets) gave gaps at Γ 1.2 to 2.7% narrower than our DFT code's, and pressures of 0.8 to 1.1 GPa, which our DFT code's stiffnesses turn into 0.8 to 1.2% more volume. With harder datasets, at 750 eV and Γ alone, one of them had −0.6 GPa.", "lab_check": "Measured amorphous oxides with Sn, Si or Mg were compared with the nearest of our films, or with a mean of two. Films with W, Al, Hf or any other added cation weren't checked, nor were any masses, edges or permittivities. Four densities, of In–Si and In–Sn oxides, were 7.2% off in r²SCAN (root mean square), and their changes by 60% of the measured ones, which misses our bars of 5 and 50%. In–Si's three were 5 to 9% too high and In–Sn's 4% too low, but they were measured in different ways. With no bar set, ours were 16 and 21% denser than an ALD Sn–Zn oxide and SnO₂ from solution. The peaks of nine In–O, Sn–O and Zn–O bond lengths were 0.8% off (root mean square), within our bar of 2%. Against six measured gaps of oxides with Sn or Mg, HSE06's were 17 to 45% too narrow (31% on average), which misses our bar of 15%, r²SCAN's 63% and TASK's 36%, while DD-RSH-CAM's were on average 18% too wide. HISS's and DD-PBE0's were 12 and 15% off, either way (root mean squares). No method gave the changes from film to film better than guessing none, though the papers' ways of reading a gap differ by about as much as their films do. A measured gap is an extrapolated onset, which leaves out the tail states that set these.", "cell": 3, "structure_in_r²SCAN": {"cube's_side_Å": 12.4303, "positions_Å": ["Sn 9.087 5.835 0.647", "Sn 11.806 7.945 7.673", "Sn 7.428 4.514 8.446", "Sn 0.621 2.720 5.479", "Sn 7.955 3.328 1.864", "Sn 3.339 2.943 10.207", "Sn 6.376 9.655 0.799", "Sn 10.527 3.662 11.388", "Sn 0.191 8.758 12.401", "Sn 10.070 10.465 1.783", "Sn 8.308 8.081 3.124", "Sn 8.626 1.565 9.255", "Sn 7.663 12.171 6.333", "Sn 12.108 3.187 2.322", "Sn 10.107 5.147 4.170", "Sn 4.129 10.706 6.620", "Sn 10.578 4.486 7.695", "Sn 9.084 8.660 10.633", "Sn 11.927 12.104 3.673", "Sn 2.239 7.649 2.250", "Sn 1.685 12.110 11.263", "Sn 5.509 6.199 2.110", "Zn 5.402 0.353 8.995", "Zn 4.112 9.651 3.590", "Zn 3.974 2.066 6.696", "Zn 6.215 8.720 5.838", "Zn 2.332 1.188 2.477", "Zn 4.663 2.760 1.332", "Zn 6.582 9.774 8.489", "Zn 2.429 4.516 3.091", "Zn 3.912 6.867 5.006", "Zn 0.148 11.457 6.798", "Zn 6.885 10.764 3.495", "Zn 10.540 1.421 6.636", "Zn 0.490 5.832 0.428", "Zn 2.573 8.099 7.413", "Zn 2.129 6.739 10.044", "Zn 8.587 7.516 7.578", "Zn 11.694 0.982 9.484", "Zn 11.390 6.331 10.352", "Zn 6.439 2.298 11.292", "Zn 2.842 4.724 7.281", "Zn 10.922 11.128 11.261", "Zn 6.522 6.300 11.118", "Zn 4.599 12.055 1.114", "Zn 7.042 5.938 5.554", "Zn 4.167 9.722 10.111", "Zn 3.893 7.733 12.100", "Zn 5.482 3.896 4.198", "Zn 8.049 3.108 5.703", "Zn 2.375 12.383 5.130", "Zn 1.190 9.482 5.053", "Zn 11.320 7.700 2.951", "Zn 5.027 6.980 8.384", "Zn 7.176 11.302 10.901", "Zn 0.728 6.127 5.400", "Zn 10.142 9.726 5.348", "Zn 11.167 0.906 0.539", "Zn 2.248 0.598 8.253", "Zn 5.128 0.770 4.106", "Zn 8.017 0.440 0.498", "Zn 1.006 9.961 9.265", "Zn 1.683 10.733 1.921", "Zn 3.456 5.026 12.228", "Zn 10.102 10.848 8.231", "Zn 8.731 0.865 3.688", "O 2.598 10.958 9.911", "O 4.127 9.262 8.016", "O 11.583 3.576 4.211", "O 8.092 10.044 2.015", "O 0.225 7.526 1.656", "O 4.169 11.612 4.794", "O 11.594 6.405 4.282", "O 9.127 10.886 6.543", "O 8.363 6.859 11.488", "O 8.769 3.945 12.338", "O 8.816 1.538 1.899", "O 6.085 5.671 9.386", "O 10.272 1.961 10.432", "O 7.162 0.704 8.015", "O 7.473 3.181 9.910", "O 2.291 6.357 3.878", "O 6.647 7.265 6.960", "O 5.535 5.931 4.237", "O 11.758 2.922 7.092", "O 4.899 2.364 5.121", "O 1.621 4.441 5.818", "O 12.072 10.743 2.009", "O 10.608 9.207 0.057", "O 7.827 8.530 9.062", "O 4.234 7.749 2.470", "O 0.939 7.951 6.181", "O 5.285 10.519 2.362", "O 8.484 6.440 4.303", "O 0.337 10.281 11.123", "O 0.537 7.080 11.308", "O 1.570 2.711 3.453", "O 0.458 0.037 8.374", "O 4.375 4.402 2.438", "O 6.379 11.748 0.357", "O 11.892 9.973 8.004", "O 4.782 9.405 12.080", "O 9.569 10.563 10.045", "O 11.600 2.816 0.376", "O 7.328 5.269 1.667", "O 6.977 12.418 4.406", "O 2.075 10.770 6.361", "O 10.072 0.441 8.302", "O 8.851 1.315 5.615", "O 2.136 9.344 3.394", "O 1.182 8.009 8.819", "O 2.103 1.361 10.144", "O 7.424 9.206 4.491", "O 2.566 6.510 0.592", "O 10.653 7.870 9.572", "O 3.883 7.641 10.089", "O 7.683 9.596 11.712", "O 4.047 0.145 7.581", "O 9.863 4.355 2.322", "O 11.962 1.186 2.299", "O 4.269 1.119 2.348", "O 10.112 8.222 6.616", "O 3.569 3.138 12.223", "O 11.982 10.604 5.106", "O 9.038 3.062 7.916", "O 0.916 4.607 1.766", "O 3.426 3.180 8.182", "O 9.946 11.790 3.400", "O 11.980 0.902 5.309", "O 1.546 12.103 3.422", "O 4.324 8.850 5.343", "O 11.904 5.954 7.357", "O 3.624 6.447 7.011", "O 7.775 0.711 10.899", "O 9.653 7.210 1.891", "O 9.543 4.433 5.871", "O 2.548 12.175 0.657", "O 11.201 4.519 9.704", "O 12.210 0.315 11.361", "O 5.185 6.134 0.053", "O 9.840 11.911 0.372", "O 6.247 10.656 6.737", "O 6.734 4.275 6.594", "O 9.004 5.728 8.305", "O 5.723 10.982 9.680", "O 2.085 1.507 6.220", "O 2.011 9.183 0.724", "O 7.350 3.272 3.787", "O 2.645 4.864 10.366", "O 10.112 9.107 3.462", "O 6.481 2.487 0.752", "O 6.771 7.839 1.807", "O 10.934 5.551 12.195", "O 4.968 1.777 10.190"], "greatest_shear_stress_from_being_held_cubic_GPa": 1.5}, "network_in_r²SCAN": {"percent_of_atoms_by_their_number_of_bonds": {"Sn": {"5": 32, "6": 68}, "Zn": {"3": 7, "4": 73, "5": 20}, "O": {"3": 51, "4": 49}}, "bonds'_quartiles_Å": {"Sn–O": [2.017, 2.05, 2.104], "Zn–O": [1.942, 1.989, 2.047]}, "percent_of_linked_polyhedra_that_share": {"a corner": 84, "an edge": 16, "a face": 0}, "radius_of_a_cell's_widest_void_to_the_nuclei_Å": 2.5, "Bragg_strength": 0.27, "percent_of_crystal-like_atoms": 8, "mean_Bader_charges_e": {"Sn": 2.53, "Zn": 1.31, "O": -1.29}}, "edge_states_in_HSE06": {"highest_filled": {"atoms_that_it_is_spread_over": 10, "percent_on": {"Sn": 1, "Zn": 16, "O": 83}}, "lowest_empty": {"atoms_that_it_is_spread_over": 141, "percent_on": {"Sn": 21, "Zn": 29, "O": 50}}}, "warnings_on_these_values": ["permittivities: soft_polar_mode", "DD-PBE0's ε∞: coarse_field_mesh"], "values": {"gap, in eV": {"r²SCAN": 1.36, "TASK": 2.24, "HSE06": 2.47, "HISS": 3.37, "DD-PBE0": 3.35, "DD-RSH-CAM": 4.17}, "valence edge against a reference at the O atoms, in eV": {"r²SCAN": -10.14, "TASK": -10.63, "HSE06": -10.97, "HISS": -11.95, "DD-PBE0": -11.52, "DD-RSH-CAM": -12.35}, "conduction edge against a reference at the O atoms, in eV": {"r²SCAN": -8.79, "TASK": -8.39, "HSE06": -8.5, "HISS": -8.59, "DD-PBE0": -8.17, "DD-RSH-CAM": -8.17}, "electron's effective mass, in m₀": {"r²SCAN": 0.226, "TASK": 0.28, "HSE06": 0.253}, "optical permittivity ε∞": {"r²SCAN": 4.21, "DD-PBE0": 3.72}, "ions' part of the static permittivity": {"r²SCAN": 11.5}, "density, in g/cm³": {"r²SCAN": 5.96}, "mean Sn–O bond, in Å": {"r²SCAN": 2.076}, "mean Zn–O bond, in Å": {"r²SCAN": 2.009}, "mean number of bonds of Sn": {"r²SCAN": 5.68}, "mean number of bonds of Zn": {"r²SCAN": 4.14}, "mean number of bonds of O": {"r²SCAN": 3.49}}, "ageing_in_r²SCAN": {"trials": 330, "distinct_lower_forms_found,_summed_over_their_rounds": 0, "lower_forms_taken": 0, "each_cell's_fall_in_energy_eV": [0.0], "like_trials_afterwards_at_random_sites": 24, "falls_of_over_0.04_eV_in_those": []}, "note_on_the_runs": "A run of the ageing, or of its test, holds up to about 50 relaxations, of which only the longest gives the steps and atoms below. A figure in a warning there is one run's.", "run_times": ["anneals by molecular dynamics, and relaxations with a learned potential, and not DFT, 3 runs (154 atoms): 71 to 653 s each on one shared H100.", "r²SCAN relaxation of the atoms and the volume, in our DFT code (154 atoms): 33 s on 16 vCPUs (AMD EPYC).", "rough r²SCAN relaxations that age the cell, in our DFT code, 110 runs (153 to 155 atoms): 189 to 1,895 s each on 8 vCPUs (AMD EPYC, Intel Xeon).", "permittivities by perturbation theory, in r²SCAN and then DD-PBE0, in our DFT code (154 atoms): 70 s on one H100.", "single points in r²SCAN, TASK, HSE06, HISS, DD-PBE0, DD-RSH-CAM, with the search for lower states, in our DFT code (154 atoms): 148 s on one H100.", "effective masses by perturbation theory, in r²SCAN, TASK and HSE06, in our DFT code (154 atoms): 26 s on one H100.", "r²SCAN relaxations that test the cell's ageing, in our DFT code (154 atoms): 3,361 s on 16 vCPUs (Intel Xeon)."]}